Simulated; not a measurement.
{"formula": "MgMnHfS4", "space_group": "Imma", "property": "magnetic ground state among collinear orders", "method": {"name": "r²SCAN", "program": "dft", "known_error": "On insulators without a U in our tests, it told rightly whether a magnet has a net moment or is an antiferromagnet in 124 of 135, missed measured ordered moments by 0.4 μB on average, and gave an order to 9 of 22 that really have none. Its competing phases and elements may have used one too. Put on one zero, their energies agreed within 0.13 meV per atom in nine of ten, but about one magnetic run in fifty ended in another state."}, "notes": ["The moments are spins alone, and a site's is that within a sphere whose radius is about 0.4 of its atom's shortest bond.", "The values with spin–orbit coupling rest on a further run, with no atom moved and the spins started along c. All the others leave it out."], "caution": "Some of these results are doubtful; see the notes after them.", "structure": {"cell": {"a": 7.431, "b": 7.496, "c": 10.738}, "sites": [["Mg", "4e", 0, 0.25, 0.6403], ["Mn", "4c", 0.25, 0.25, 0.25], ["Hf", "4a", 0, 0, 0], ["S", "8h", 0, 0.0189, 0.2354], ["S", "8i", 0.2361, 0.25, 0.0016]], "relaxed_in": "r²SCAN", "starting_structure": "a calculated one from the Alexandria database"}, "values": {"magnetic_order": "antiferromagnetic", "kind_of_order_is_decided_in_this_method": true, "net_moment_μB_per_formula_unit": 0.0, "site_moments_μB": {"Mn": [4.33, -4.33]}, "with_spin_orbit": {"sizes_of_spin_moments_μB": {"Mn": 4.33}}, "without_it_on_the_same_k_points": {"sizes_of_spin_moments_μB": {"Mn": 4.33}}, "list_of_orders": [{"order": "the ground state's order (spins opposed in all of the Mn–Mn pairs at 3.72 Å, none at 6.55 Å and none at 7.50 Å)", "energy_meV_per_magnetic_atom": -17.8}, {"order": "spins opposed in all of the Mn–Mn pairs at 3.72 Å, half at 6.55 Å and all at 7.50 Å", "energy_meV_per_magnetic_atom": -13.1}, {"order": "spins opposed in none of the Mn–Mn pairs at 3.72 Å, all at 6.55 Å and none at 7.50 Å", "energy_meV_per_magnetic_atom": -12.8}, {"order": "spins opposed in half of the Mn–Mn pairs at 3.72 Å, half at 6.55 Å and all at 7.50 Å", "energy_meV_per_magnetic_atom": -11.7}, {"order": "parallel spins", "energy_meV_per_magnetic_atom": 0}]}, "ground_state": {"method": "r²SCAN", "program": "dft", "energy_above_hull_meV_per_atom": 44}, "notes_on_the_results": {"notes": ["By their coarse meshes of k-points, the list's energies can be several meV off.", "Spins are opposed in all of the Mn–Mn pairs at 3.72 Å. The spins form alternating (100) layers, 3.7 Å apart.", "This is the lowest state found from eight collinear starts. The list's distances and energies, per Mn, are from rougher runs with fewer k-points, on the structure relaxed from parallel spins. With the full k-points, and relaxed only where that promised a gain, this state lies 17.8 meV per Mn below parallel spins. Relaxing this order promised next to no gain, so its structure is the one to which the parallel start relaxed. The list leaves out further states, from −11.1 up.", "Without a U, the gap in r²SCAN of a compound with moments on an open d shell can be several times too narrow."]}}